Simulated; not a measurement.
{"formula": "FeCrO4F", "space_group": "C2/c", "property": "band gap and magnetic moments under pressure", "method": {"name": "r²SCAN+U (U = 2.5 eV on Fe and 1 eV on Cr), from cells of slightly less and more volume with the shape and atoms relaxed, at 0 K", "program": "dft", "known_error": "In our tests of r²SCAN on nine mostly stiff crystals without moments, the gap's dE/d ln V was on average 1.0 eV from the measured one and its dE/dP 7 meV per GPa, though a soft crystal's error per GPa can be many times that, and those tests say nothing of a magnet's slopes."}, "notes": ["The remaining notes are on the crystal's structure and ground state.", "In our tests on oxides, the gap in r²SCAN with a U missed measured ones by 0.5 eV on average, and was about as often too wide as too narrow.", "r²SCAN+U can choose the wrong magnetic order, or give one to a crystal that really has none."], "caution": "Some of these results are doubtful; see the notes after them.", "structure": {"cell": {"a": 7.65, "b": 7.434, "c": 7.507, "beta": 119.99}, "sites": [["Fe", "4a", 0, 0, 0], ["Cr", "4e", 0, 0.3853, 0.25], ["O", "8f", 0.0124, 0.2562, 0.4327], ["O", "8f", 0.2019, 0.4875, 0.8434], ["F", "4e", 0, 0.9299, 0.25]], "relaxed_in": "r²SCAN+U (U = 2.5 eV on Fe and 1 eV on Cr)", "starting_structure": "a calculated one from the Open Quantum Materials Database"}, "values": {"gap_slope_with_pressure_meV_per_GPa": 13.0, "gap_slope_with_log_volume_eV": -0.38, "least_direct_gap_slope_with_log_volume_eV": -1.45, "log_moment_slope_with_log_volume": 0.05, "hydrostatic_bulk_modulus_GPa": 29.5}, "ground_state": {"method": "r²SCAN+U", "program": "dft", "energy_above_hull_meV_per_atom": 0, "band_gap_eV": 2.3, "magnetic_order": "antiferromagnetic"}, "notes_on_the_results": {"notes": ["With 2% less and more volume (steps of 0.02 in ln V), and the shape and atoms relaxed, in the same magnetic order, the pressure changes by +0.64 and −0.53 GPa, which is a bulk modulus of 29.5 GPa. Each 1% of volume changes a by −0.06%, b by 0.82% and c by 0.10%, and the angles too.", "The r²SCAN+U gap changes by +7 meV when squeezed and by −8 meV when stretched, so dE/d ln V is −0.38 eV and dE/dP is 13.0 meV per GPa.", "The least direct gap changes by +28 meV when squeezed and by −30 meV when stretched, so its dE/d ln V is −1.45 eV and its dE/dP is 49.1 meV per GPa.", "The integral of the spin density's size, which is 0.67 μB per atom, changes by −0.10% when squeezed and by +0.10% when stretched, so d ln m/d ln V is 0.05.", "A slope of under 1 eV in the volume is within the method's error, so even its sign is unsure.", "The remaining notes are on the crystal's structure and ground state.", "The crystal's relaxation began in space group P-1 with 14 atoms in the primitive cell, and ended within 0.03 Å of the higher symmetry of space group C2/c."]}, "run_times": {"this_property": ["r²SCAN+U relaxation in a fixed cell, 9 runs (28 atoms, 120 k-points, spin-polarised): from 48 s (1 step) to 2.4 min (6 steps) on 16 vCPUs (AMD EPYC), summing to 15 min.", "r²SCAN+U single point with band energies, 3 runs (28 atoms, 120 k-points, bands at 37 k-points, spin-polarised): 34 to 38 s each on 16 vCPUs (AMD EPYC), summing to 1.8 min.", "Together these used 4.6 vCPU-hours."]}}